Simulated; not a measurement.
{"formula": "TaS2Br2", "space_group": "P-1", "property": "relaxed structure and formation energy", "method": {"name": "r²SCAN+rVV10", "program": "dft", "known_error": "On layered crystals in our tests, it missed measured formation enthalpies by 0.08 eV per atom and volumes by 1.9% on average. Its competing phases and elements may have used any of our builds. Put on one zero, their energies agreed within 0.13 meV per atom in nine of ten, but about one magnetic run in fifty ended in another state."}, "notes": ["A learned potential took the relaxation's first steps, and DFT finished it. No distortion of lower symmetry was looked for, except any that an order of spins or orbitals brings, so the crystal may be unstable against one.", "The values with spin–orbit coupling rest on a further run, with no atom moved. All the others leave it out.", "The hull is built from a list of measured and predicted phases of these elements, in the same method. Most of those were relaxed by a learned potential and then loosely by DFT, which in a few left the potential's cell as it was.", "In our tests the cohesive energies of 22 transition metals missed by 0.4 eV per atom on average, and a compound carries its elements' errors in proportion.", "A label such as S1 counts that element's sites, in the structure's order.", "The formation energy is relative to bcc Ta, orthorhombic S₈ and solid Br₂.", "The gap in r²SCAN+rVV10 is typically 20 to 30% too narrow, by our tests."], "structure": {"cell": {"a": 6.542, "b": 6.549, "c": 7.273, "alpha": 90.3, "beta": 112.22, "gamma": 119.63}, "sites": [["Ta", "2i", 0.1261, 0.3762, 0.0008], ["S", "2i", 0.1466, 0.562, 0.312], ["S", "2i", 0.2038, 0.741, 0.8666], ["Br", "2i", 0.2402, 0.0835, 0.2337], ["Br", "2i", 0.3495, 0.3229, 0.7661]], "relaxed_in": "r²SCAN+rVV10", "before_relaxation": {"source": "a calculated one, made by putting other elements into a structure from the Materials Project or the Crystallography Open Database and relaxing it with the learned potential PET-OMat", "space_group": "P-1", "cell": {"a": 6.596, "b": 6.6, "c": 7.696, "alpha": 90.16, "beta": 111.57, "gamma": 119.17}, "sites": [["Ta", "2i", 0.1264, 0.3744, 0.0002], ["S", "2i", 0.139, 0.556, 0.2923], ["S", "2i", 0.204, 0.74, 0.8756], ["Br", "2i", 0.2347, 0.0801, 0.2204], ["Br", "2i", 0.356, 0.3275, 0.7793]]}}, "values": {"formation_energy_eV_per_atom": -0.945, "energy_above_hull_meV_per_atom": 22, "cohesive_energy_eV_per_atom": 4.44, "band_gap_eV": 1.68, "gap_is_direct": false, "least_direct_gap_eV": 1.75, "density_g_per_cm3": 5.52, "volume_Å3_per_atom": 24.35, "magnetic_order": "none", "formation_energy_with_spin_orbit_eV_per_atom": -0.938, "band_gap_with_spin_orbit_eV": 1.65, "least_direct_gap_with_spin_orbit_eV": 1.72, "dimensions_of_bonding": 2, "is_polar": false, "nearest_neighbours_Å": {"S–S": 2.03, "Ta–S": 2.47, "Ta–Br": 2.72}, "neighbours": {"Ta": "4 S (2 at 2.47 and 2 at 2.49 Å), 4 Br at 2.72 to 2.76 Å and 1 Ta at 2.83 Å", "S1": "1 S at 2.03 Å and 2 Ta at 2.49 Å", "S2": "1 S at 2.03 Å and 2 Ta at 2.47 Å", "Br1": "2 Ta at 2.73 and 2.76 Å (105° apart)", "Br2": "2 Ta at 2.72 and 2.75 Å (105° apart)"}, "lowest_mixture_of_other_formulas": [{"formula": "TaBr5", "space_group": "Pnma", "share_of_atoms": 0.48, "formation_energy_eV_per_atom": -1.05, "structure_is_from": "the Materials Project"}, {"formula": "TaS3", "space_group": "P2_1/m", "share_of_atoms": 0.48, "formation_energy_eV_per_atom": -0.964, "structure_is_from": "the Materials Project"}, {"formula": "S", "share_of_atoms": 0.04}], "energy_above_that_mixture_meV_per_atom": 22}, "notes_on_the_results": {"notes": ["Through its 4 S and 4 Br, Ta shares a face with 1 Ta, and edges with 2 Ta.", "The strongest bonds, judged by their lengths, form layers, and the shortest contact between those is S–Br at 3.62 Å.", "Another structure of this formula, one built by analogy with a form of NbS₂Br₂, in space group C2/m, lies 1 meV per atom below the crystal, which counts as a tie, and has nearly the same volume.", "No moments survive from a start with parallel spins.", "The band gap is indirect, from a point near k = (−0.36, 0.29, 0.5) to a point near k = (−0.51, 0.47, 0.2). The least direct gap lies at a point near k = (−0.54, 0.5, 0.46). Here k is in the reciprocal axes of the conventional cell."]}, "run_times": {"relaxation_and_ground_state": ["The learned potential PET-MAD, first guess at the structure, which DFT may not use (10 atoms): 12 s on 4 vCPUs (AMD EPYC).", "r²SCAN+rVV10 single point (10 atoms, 48 k-points, spin-polarised): 7 s on 16 vCPUs (AMD EPYC).", "r²SCAN+rVV10 single point (10 atoms, 3×3×3 k-mesh): 5 s on 4 vCPUs (AMD EPYC).", "r²SCAN+rVV10 relaxation, 2 runs (10 atoms): 9 s (48 k-points, 8 steps) and 9 s (180 k-points, 2 steps) on 16 vCPUs (AMD EPYC).", "r²SCAN+rVV10 single point with band energies, 3 runs (10 atoms, 48 k-points): from 4 s (bands at 30 k-points) to 6 s (bands at 190 k-points) on 16 vCPUs, summing to 15 s.", "r²SCAN+rVV10+SOC single point with band energies (10 atoms, 3×3×3 k-mesh, bands at 14 k-points): 7 s on 16 vCPUs (AMD EPYC).", "Together these used 14 vCPU-minutes."]}}